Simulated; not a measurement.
{"formula": "Ti8TaNb6", "space_group": "R-3", "property": "Bader charges", "method": {"name": "r²SCAN, with Bader's analysis of the density", "program": "our DFT code", "known_error": "In our tests on over 100 crystals, our DFT code's and VASP's mean charges of an element differed by 0.01 e in the median, and by about 0.3 e at most, in perchlorates, where our DFT code's match a calculation with all the electrons."}, "notes": ["Sites are numbered by element in the order of the structure's list, and are given only where an element's atoms differ by 0.05 e or more.", "A Bader charge is not an oxidation state: in a salt it's usually smaller, and in an alloy it also counts how the atoms share the space.", "Our own script averages the atoms' charges, and gives any maximum of the density on a bond between two like atoms of a non-metal or metalloid to those atoms.", "Electrons between the atoms, as in an electride, count as an atom's unless the density has a maximum there.", "The values leave out spin–orbit coupling."], "caution": "The crystal's structure or ground state is in some doubt; see the notes after the results.", "values": {"mean_charges_e": {"Ti": 0.61, "Ta": -1.24, "Nb": -0.61}, "charges_of_unlike_sites_e": {"Ti1": 0.42, "Ti2": 0.67}, "mean_basin_volumes_Å3": {"Ti": 14.1, "Ta": 23.1, "Nb": 21.9}}, "structure": {"cell": {"a": 7.299, "c": 17.386}, "sites": [["Ti", "6c", 0, 0, 0.4196], ["Ti", "18f", 0.0534, 0.2542, 0.1314], ["Ta", "3a", 0, 0, 0], ["Nb", "18f", 0.017, 0.776, 0.7096]], "relaxed_in": "r²SCAN", "starting_structure": "a calculated one from the Alexandria database"}, "ground_state": {"method": "r²SCAN", "program": "our DFT code", "energy_above_hull_meV_per_atom": 84, "magnetic_order": "antiferromagnetic", "kind_of_order_is_decided_in_this_method": false}, "notes_on_the_results": {"notes": ["The remaining notes are on the crystal's structure and ground state.", "The magnetic order is undecided, since the lowest states are too close to rank with confidence. DFT often gives a metal weak moments that the real one lacks, so this one's may not be real."]}, "run_times": {"this_property": ["Our DFT code, r²SCAN single point with Bader charges (30 atoms, 200 k-points, spin-polarised): 97 s on 16 vCPUs (AMD EPYC)."]}}